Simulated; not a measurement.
{"formula": "Y5Pd2Pt", "space_group": "I4/mcm", "property": "Bader charges", "method": {"name": "r²SCAN, with Bader's analysis of the density", "program": "our DFT code", "known_error": "In our tests on over 100 crystals, our DFT code's and VASP's mean charges of an element differed by 0.01 e in the median, and by about 0.3 e at most, in perchlorates, where our DFT code's match a calculation with all the electrons."}, "notes": ["A Bader charge is not an oxidation state: in a salt it's usually smaller, and in an alloy it also counts how the atoms share the space.", "Our own script averages the atoms' charges, and gives any maximum of the density on a bond between two like atoms of a non-metal or metalloid to those atoms.", "Electrons between the atoms, as in an electride, count as an atom's unless the density has a maximum there.", "The values leave out spin–orbit coupling."], "caution": "The crystal's structure or ground state is in some doubt; see the notes after the results.", "structure": {"cell": {"a": 7.259, "c": 14.872}, "sites": [["Y", "4c", 0, 0, 0], ["Y", "16l", 0.1709, 0.6709, 0.1493], ["Pd", "8h", 0.3682, 0.8682, 0], ["Pt", "4a", 0, 0, 0.25]], "relaxed_in": "r²SCAN", "starting_structure": "a calculated one from the Alexandria database"}, "values": {"mean_charges_e": {"Y": 1.43, "Pd": -2.03, "Pt": -3.07}, "mean_basin_volumes_Å3": {"Y": 18.5, "Pd": 30.5, "Pt": 42.0}, "electrons_outside_the_atoms_per_formula_unit": 0.02}, "ground_state": {"method": "r²SCAN", "program": "our DFT code", "energy_above_hull_meV_per_atom": 53, "magnetic_order": "ferromagnetic", "kind_of_order_is_decided_in_this_method": false}, "notes_on_the_results": {"notes": ["The density has maxima away from the nuclei, whose 0.02 electrons per formula unit belong to no atom.", "The remaining notes are on the crystal's structure and ground state.", "The magnetic order is undecided, since the lowest states are too close to rank with confidence. DFT often gives a metal weak moments that the real one lacks, so this one's may not be real."]}, "run_times": {"this_property": ["Our DFT code, r²SCAN single point with Bader charges (16 atoms, 245 k-points, spin-polarised): 75 s on 16 vCPUs (Intel Xeon)."]}}